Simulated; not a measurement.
{"formula": "La2ZnTiO6", "space_group": "P2_1/c", "property": "point defect", "of": {"defect": "Al on Ti's site"}, "method": {"name": "r²SCAN supercell at one k-point, searched from several starting structures in PBEsol, corrected for its size, and set against HSE06's band edges", "program": "VASP 6.6.1, with our DFT code for the band edges and the permittivity, and pydefect 0.10.1 for the correction", "known_error": "Twenty-four acceptors' levels were 0.26 eV from measured ones on average, and mostly too deep, and localised holes were up to 0.8 eV too deep; formation energies were 0.5 eV off for Schottky and Frenkel pairs, nearly all in halides, and a like calculation of neutral oxygen vacancies was 0.8 eV off."}, "notes": ["Charges from +1 to −1 were calculated, in a supercell of 80 atoms whose images lie 11.1 Å apart. There, at one mean-value k-point, away from Γ, VASP relaxed eight defect structures with PBEsol, and then, with r²SCAN, the best at each charge that the defect held. A relaxation stops, often at its first step in the second functional, once it is predicted to gain under 4 meV more in the first or 8 meV in the second, and that gain is counted. One that runs out of steps may have up to 50 meV left. The size correction (after Kumagai and Oba) uses a static permittivity of 37 to 40 by axis.", "This Al has no valence electron left to give once the defect's charge is −1, so at +1 the further holes are on the host's atoms. Only the nearest neighbours are listed, so longer bonds may be left out. In such a compound of Ti, HSE06's gap may be too wide as well as too narrow, and the levels' depths err with it. The edges' error also passes into the formation energies of charged states, and of those with a shallow or localised carrier.", "The remaining notes are on the crystal's structure and ground state.", "In a wide-gap oxide of Ti, V, Nb, Ta, Mo or W, the gap in r²SCAN is typically 0 to 15% below the measured edge of absorption, by our tests."], "caution": "Some of these results are doubtful; see the notes after them.", "structure": {"cell": {"a": 5.568, "b": 5.629, "c": 9.651, "beta": 125.17}, "sites": [["La", "4e", 0.2572, 0.0387, 0.7492], ["Zn", "2a", 0, 0, 0], ["Ti", "2d", 0.5, 0, 0.5], ["O", "4e", 0.1773, 0.0205, 0.2588], ["O", "4e", 0.2628, 0.7023, 0.0421], ["O", "4e", 0.3433, 0.2192, 0.0446]], "relaxed_in": "r²SCAN", "starting_structure": "a measured one from the Crystallography Open Database"}, "values": {"host_band_gap_eV": 4.69, "stable_charges": [1, 0, -1], "transition_levels": [{"charges": "+1/0", "above_valence_band_eV": null, "below_conduction_band_eV": null}, {"charges": "0/-1", "above_valence_band_eV": null, "below_conduction_band_eV": null}], "formation_energy_with_fermi_level_at_valence_band_top_eV": {"+1": 1.25, "0": null, "-1": 2.06}, "formation_energy_with_fermi_level_in_mid_gap_eV": -0.28, "growth_for_these_energies": {"favours_the_defect": "most", "chemical_potentials_from_elements_at_0_K_eV": {"Al": -7.23, "Ti": -8.84}, "in_equilibrium_with": ["O₂ gas at 1000 K and 1 bar", "solid ZnO from the Materials Project", "solid La₂O₃ from the Materials Project", "solid LaAlO₃ from the Materials Project"]}, "unpaired_electrons": {"+1": 0, "0": 1, "-1": 0}}, "ground_state": {"method": "r²SCAN", "program": "our DFT code", "energy_above_hull_meV_per_atom": 0, "magnetic_order": "none"}, "notes_on_the_results": {"notes": ["Aligned by the mean electrostatic potential, HSE06's valence-band top lies 0.79 eV below r²SCAN's, and its conduction-band bottom 0.55 eV above r²SCAN's, whose gap is 3.35 eV with the supercell's settings. Unless it is said below, a deep level stays put while those edges move, so its depth changes by that edge's shift.", "At a charge of −1, it has 6 O at 1.93 Å, where Ti had 6 O at 1.96 Å. At a charge of +1, it has 6 O at 1.80 to 1.97 Å, where Ti had 6 O at 1.96 Å, and one O atom has moved 0.8 Å off its site, and two O have formed a bond of 1.54 Å. At a charge of 0 the defect has the localised hole. It is shared by two O, which close from 2.73 to 2.45 Å and hold 38% and 35% of its orbital.", "The following capture's numbers are only for information, and aren't settled, since the energy of one of its two charges isn't. At a charge of 0 the defect can capture an electron from the conduction-band bottom, which frees 4.24 eV. The atoms then move, by 2.3 amu^½ Å in mass-weighted distance, and give 0.98 eV to phonons, so the emission peaks at 3.26 eV. Of that relaxation, 0.32 eV is the correction for the cell's size, mostly for the ions' polarisation beyond it. The motion and its forces are only those within the cell. By the forces that set off that motion, the phonons' mean energy is 55 meV, and so the Huang–Rhys factor is 18. That makes the band 0.55 eV wide at half its height in the cold, and 0.62 eV at 300 K. The two states' parabolas cross 2.7 eV up, which is the classical barrier to capture without light. Any error in HSE06's gap passes into these energies.", "A hole traps itself beside it by 0.44 eV, and in the perfect crystal by 0.32 eV, so the defect hardly binds it, and the energy and levels at a charge of 0 aren't counted.", "These numbers aren't settled, and are only for information. With the Fermi level at the valence-band top, the formation energy came out at 1.61 eV at a charge of 0. A localised carrier's energy is from an orbital of the distorted cell without it, and moves with its band edge from r²SCAN to HSE06. Counted from the valence-band top, the runs put the level (+1/0) at 0.36 eV and the level (0/−1) at 0.44 eV.", "O₂ is taken as no richer than at 1000 K and 1 bar, and all else is at 0 K. With the Fermi level less than 2.63 eV below the conduction-band bottom its energy is below zero, so it would form until it had pushed the Fermi level back."]}, "run_times": {"this_property": ["Our DFT code, r²SCAN single point (20 atoms, 36 k-points): 17 s on 4 vCPUs (AMD EPYC).", "Our DFT code, HSE06 single point with band energies (20 atoms, 24 k-points, bands at 5 k-points): 2.1 min on 16 vCPUs (AMD EPYC).", "Our DFT code, r²SCAN single point with band energies (20 atoms, 72 k-points, bands at 4 k-points): 25 s on 4 vCPUs (AMD EPYC).", "Our DFT code, r²SCAN DFPT Γ-point phonons, permittivity and Born charges with their ground state (20 atoms, 36 k-points, further k-points of its own for the field's response): 48 s on 16 vCPUs (AMD EPYC).", "pydefect, finite-size charge corrections, 13 runs: 2 to 3 s each on 4 vCPUs (Intel Xeon), summing to 31 s.", "Its runs, timed or not, include those on the perfect crystal, and any on an element, but not those behind its hull of competing phases."]}}